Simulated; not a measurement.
{"formula": "Ca2Pt3Si5", "space_group": "Ibam", "property": "orbital make-up of the electronic states", "method": {"name": "r²SCAN, with Löwdin's projections of the states", "program": "our DFT code", "known_error": "In our tests on 61 crystals, our DFT code and VASP agreed within 0.05 eV on a centre and 1 point on a share nine times in ten, but another choice of orbitals often changes a share by 10 to 60% of itself, and typically moves a centre by 0.1 eV, or by 0.3 for an early metal's d and 0.7 for a metal's p."}, "notes": ["Our DFT code projects the states on free atoms' orbitals, made orthogonal by Löwdin's method, and our own script averages over energy, so counts and shares are approximate.", "A shell's centre is the mean energy of the middle 80% of its filled states, over all its element's atoms, and its marks are the means around their 10% and 90% points. Its count includes its share of the bonds, so a formally empty shell has one too.", "Energies are from the Fermi level, and states are counted down to −12 eV, or −17 for Si 3p. A shell may have gaps between its marks, so its centre is a mean and needn't be a level. Weight in a distant band can pull a mark far out, and the centre too.", "Densities of states are of both spins, and are converged to about 5%, except beside narrow peaks and in dips. Those at the Fermi level are averaged over about 0.1 eV, so beside a steep edge they take in its tail.", "The rest of the states lies in shells that aren't named, such as most elements' outer s, or in no orbital, as between the atoms. Most metals' empty p shells aren't projected on, so their neighbours' counts and shares take in part of that weight.", "The empty d shell of Ca is projected on for the shares, and not for the counts.", "The d shell of Ca is wide enough to take in part of the neighbours' states, so its weight at the Fermi level can be too high.", "These states are calculated without spin–orbit coupling, which would split Pt 5d."], "values": {"filled_shells": {"Pt 5d": {"electrons_per_atom": 9.0, "centre_eV": -4.56, "lower_mark_eV": -6.6, "upper_mark_eV": -2.3}, "Si 3p": {"electrons_per_atom": 3.0, "centre_eV": -4.08, "lower_mark_eV": -8.2, "upper_mark_eV": -0.7}}, "states_at_the_fermi_level_per_eV_per_atom": 0.27, "mean_states_per_eV_per_atom_in_ranges_from_the_fermi_level": {"−1.5 to 0 eV": 0.4, "−0.3 to 0 eV": 0.33, "0 to 0.3 eV": 0.28, "0 to 1.5 eV": 0.25}, "shares_at_the_fermi_level_percent": {"Si 3p": 47, "Pt 5d": 18, "Ca 3d": 16, "the rest": 19}, "states_at_the_fermi_level_per_eV_per_atom_of_its_element": {"Ca 3d": 0.22, "Pt 5d": 0.17, "Si 3p": 0.25}}, "structure": {"cell": {"a": 10.043, "b": 11.529, "c": 5.941}, "sites": [["Ca", "8j", 0.2332, 0.3709, 0], ["Pt", "4a", 0, 0, 0.25], ["Pt", "8j", 0.1152, 0.6361, 0], ["Si", "4b", 0.5, 0, 0.25], ["Si", "8g", 0, 0.23, 0.25], ["Si", "8j", 0.1497, 0.1115, 0]], "relaxed_in": "r²SCAN", "starting_structure": "a calculated one from the Materials Project"}, "ground_state": {"method": "r²SCAN", "program": "our DFT code", "energy_above_hull_meV_per_atom": 0, "magnetic_order": "none"}, "notes_on_the_results": {"notes": ["Within 1.5 eV of the Fermi level the density of states, per eV and atom and averaged over about 0.1 eV, is highest (0.45) at −0.50 eV. Within 1.5 eV of the Fermi level it is lowest (0.18) at +0.50 eV."]}, "run_times": {"this_property": ["Our DFT code, r²SCAN single point with density of states, 2 runs (20 atoms, 7×7×7 k-mesh, 13×13×13 k-mesh for the density of states): 83 to 93 s each on 16 vCPUs (AMD EPYC).", "Of these, the runs added for the analysis of the shells (methods run: r²SCAN) used 25 vCPU-minutes.", "Of these, the runs added for the analysis of the Fermi level (methods run: r²SCAN) used 22 vCPU-minutes.", "A calculation may also rest on runs that weren't added for it."]}}